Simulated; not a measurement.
{"formula": "BaPtGe", "space_group": "P2_13", "property": "shifts of the vibrations at Γ with pressure", "method": {"name": "harmonic modes at Γ, from force constants by perturbation theory in r²SCAN, in cells with 2% less and more volume, with the shape and atoms relaxed", "program": "The DFT code, with our own scripts for the modes and their slopes", "known_error": "In our only test on a metal, Sb, the slope was nearly twice the measured one, while in 14 insulators without moments, half of 62 measured slopes, all under 10 cm⁻¹ per GPa, were met within 0.4."}, "notes": ["A Grüneisen parameter is −d ln ν/d ln V, and a slope is that times the frequency over the bulk modulus, both at zero pressure and 0 K.", "In our tests, two codes' Grüneisen parameters differed by up to 0.15 for lines above 170 cm⁻¹, and mostly by up to 0.4 for those from 90 to 150, and none under 90 was compared. For a line near 90 cm⁻¹ that pressure softens fast, they were −5.9 and −4.4.", "In our tests on 20 non-magnetic metals in r²SCAN, 1.5 times the k-points along each axis changed the highest line's Grüneisen parameter by 3% or less in 18, and by 10 and 14% in the other two.", "The k-points can move a metal's low modes far: in our tests a denser mesh raised one by half in one metal, and made a large imaginary one real in another.", "The values leave out spin–orbit coupling."], "caution": "Some of these results are doubtful; see the notes after them.", "values": {"highest_mode_slope_cm-1_per_GPa": 6.2, "highest_mode_gruneisen_parameter": 1.95, "least_gruneisen_parameter_of_modes_from_50_cm-1": -0.3, "modes": [{"frequency_cm-1": 52, "symmetry": "E", "allowed_in": "Raman", "gruneisen_parameter": -0.3, "slope_cm-1_per_GPa": -0.2, "kinetic_energy_and_motion": "Pt 61%, Ge 20%, Ba 20%"}, {"frequency_cm-1": 68, "symmetry": "A", "allowed_in": "Raman", "gruneisen_parameter": 1.6, "slope_cm-1_per_GPa": 1.5, "kinetic_energy_and_motion": "Ba 54%, Pt 44%"}, {"frequency_cm-1": 73, "symmetry": "T", "allowed_in": "Raman and infrared", "gruneisen_parameter": 1.5, "slope_cm-1_per_GPa": 1.5, "kinetic_energy_and_motion": "Ba 49%, Pt 40%"}, {"frequency_cm-1": 81, "symmetry": "A", "allowed_in": "Raman", "gruneisen_parameter": 1.0, "slope_cm-1_per_GPa": 1.1, "kinetic_energy_and_motion": "Pt 55%, Ba 40%"}, {"frequency_cm-1": 81, "symmetry": "E", "allowed_in": "Raman", "gruneisen_parameter": 2.0, "slope_cm-1_per_GPa": 2.2, "kinetic_energy_and_motion": "Ba 80%, Pt 17%"}, {"frequency_cm-1": 85, "symmetry": "T", "allowed_in": "Raman and infrared", "gruneisen_parameter": 1.4, "slope_cm-1_per_GPa": 1.6, "kinetic_energy_and_motion": "Ba 84%"}, {"frequency_cm-1": 91, "symmetry": "T", "allowed_in": "Raman and infrared", "gruneisen_parameter": 1.0, "slope_cm-1_per_GPa": 1.2, "kinetic_energy_and_motion": "Ba 87%"}, {"frequency_cm-1": 98, "symmetry": "T", "allowed_in": "Raman and infrared", "gruneisen_parameter": 1.0, "slope_cm-1_per_GPa": 1.4, "kinetic_energy_and_motion": "Pt 70%, Ba 27%"}, {"frequency_cm-1": 111, "symmetry": "A", "allowed_in": "Raman", "gruneisen_parameter": 0.8, "slope_cm-1_per_GPa": 1.2, "kinetic_energy_and_motion": "Ge 94%"}, {"frequency_cm-1": 114, "symmetry": "T", "allowed_in": "Raman and infrared", "gruneisen_parameter": 1.4, "slope_cm-1_per_GPa": 2.1, "kinetic_energy_and_motion": "Pt 67%, Ge 27%"}, {"frequency_cm-1": 132, "symmetry": "T", "allowed_in": "Raman and infrared", "gruneisen_parameter": 1.4, "slope_cm-1_per_GPa": 2.6, "kinetic_energy_and_motion": "Ge 60%, Pt 28%"}, {"frequency_cm-1": 224, "symmetry": "T", "allowed_in": "Raman and infrared", "gruneisen_parameter": 1.71, "slope_cm-1_per_GPa": 5.2, "kinetic_energy_and_motion": "Ge 94%; stretches Pt–Ge"}, {"frequency_cm-1": 228, "symmetry": "E", "allowed_in": "Raman", "gruneisen_parameter": 2.06, "slope_cm-1_per_GPa": 6.4, "kinetic_energy_and_motion": "Ge 77%, Pt 22%; stretches Pt–Ge"}, {"frequency_cm-1": 231, "symmetry": "T", "allowed_in": "Raman and infrared", "gruneisen_parameter": 1.95, "slope_cm-1_per_GPa": 6.2, "kinetic_energy_and_motion": "Ge 79%, Pt 21%; stretches Pt–Ge"}], "bulk_modulus_GPa": 73}, "structure": {"cell": {"a": 6.79}, "sites": [["Ba", "4a", 0.1123, 0.1123, 0.1123], ["Pt", "4a", 0.8411, 0.8411, 0.8411], ["Ge", "4a", 0.4072, 0.4072, 0.4072]], "relaxed_in": "r²SCAN", "starting_structure": "a measured one from the Crystallography Open Database"}, "ground_state": {"method": "r²SCAN", "program": "dft", "energy_above_hull_meV_per_atom": 0, "magnetic_order": "none"}, "notes_on_the_results": {"notes": ["If it's really a metal, free electrons largely hide the infrared lines.", "A separate calculation of its harmonic spectrum, by frozen waves, found no imaginary mode at its own wavevectors."]}, "run_times": {"this_property": ["r²SCAN relaxation in a fixed cell, 3 runs (12 atoms, 250 k-points): from 14 s (3 steps) to 23 s (4 steps) on 16 vCPUs (AMD EPYC), summing to 54 s.", "r²SCAN DFPT Γ-point phonons with their ground state, 3 runs (12 atoms, 250 k-points): 11 to 14 min each on 16 vCPUs (AMD EPYC), summing to 37 min.", "Together these used 10 vCPU-hours."]}}